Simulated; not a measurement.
{"formula": "Mg3HgS4", "space_group": "P-43m", "property": "infrared spectrum", "method": {"name": "r²SCAN, from the harmonic vibrations at Γ and the Born charges", "program": "dft", "known_error": "In our tests of r²SCAN on 200 measured infrared and Raman lines of 41 crystals, half of the frequencies were within 1.6% and nine in ten within 7%, soft ones worst, but no intensity was compared with a measurement."}, "notes": ["By symmetry, the optical modes are A1 + E, seen in Raman spectra alone; 4T2, seen in both Raman and infrared spectra; and 2T1, seen in neither.", "Only a few kinds of bond are examined in naming a mode's motion, so it may also stretch others.", "The lines are at their harmonic, transverse frequencies. Stability away from Γ wasn't calculated. Intensities are areas, averaged over directions and for a mole of the formula as it's written. A relative one has the largest as 100, and is null where symmetry forbids the line. Only the main shares of the kinetic energy are given.", "The values leave out spin–orbit coupling.", "The remaining notes are on the crystal's structure and ground state.", "The gap in r²SCAN is typically 20 to 30% too narrow, by our tests."], "caution": "Some of these results are doubtful; see the notes after them.", "structure": {"cell": {"a": 5.724}, "sites": [["Mg", "3c", 0, 0.5, 0.5], ["Hg", "1a", 0, 0, 0], ["S", "4e", 0.2587, 0.2587, 0.2587]], "relaxed_in": "r²SCAN", "starting_structure": "a calculated one, made by putting other elements into a structure from the Materials Project or the Crystallography Open Database and relaxing it with the learned potential PET-OMat"}, "values": {"infrared_active_lines": 4, "strongest_line_cm-1": 325, "its_intensity_km_per_mol": 1268, "total_intensity_km_per_mol": 3000, "highest_polar_longitudinal_frequency_cm-1": 406, "lines": [{"frequency_cm-1": 56, "symmetry": "T2", "relative_intensity": 3, "raman_active": true, "kinetic_energy": "Hg 41%, S 33%, Mg 26%"}, {"frequency_cm-1": 126, "symmetry": "T1", "relative_intensity": null, "raman_active": false, "kinetic_energy": "Mg 52%, S 48%"}, {"frequency_cm-1": 225, "symmetry": "T2", "relative_intensity": 42, "raman_active": true, "kinetic_energy": "S 80%", "motion": "stretches Hg–S"}, {"frequency_cm-1": 286, "symmetry": "A1", "relative_intensity": null, "raman_active": true, "kinetic_energy": "S 100%", "motion": "stretches Hg–S"}, {"frequency_cm-1": 287, "symmetry": "E", "relative_intensity": null, "raman_active": true, "kinetic_energy": "S 100%"}, {"frequency_cm-1": 325, "symmetry": "T2", "relative_intensity": 100, "raman_active": true, "kinetic_energy": "Mg 87%", "motion": "stretches Mg–S"}, {"frequency_cm-1": 329, "symmetry": "T1", "relative_intensity": null, "raman_active": false, "kinetic_energy": "S 52%, Mg 48%", "motion": "stretches Mg–S"}, {"frequency_cm-1": 345, "symmetry": "T2", "relative_intensity": 92, "raman_active": true, "kinetic_energy": "Mg 57%, S 43%", "motion": "stretches Mg–S"}]}, "ground_state": {"method": "r²SCAN", "program": "dft", "energy_above_hull_meV_per_atom": 34, "magnetic_order": "none"}, "notes_on_the_results": {"notes": ["The second strongest line, at 345 cm⁻¹, is 92% as strong as the strongest, so a small error could make them change places.", "The Born charges, as means over directions and each element's atoms, are 1.95 for Mg, 2.33 for Hg and −2.04 for S. A flat surface's strongest phonon polariton, at which the permittivity is −1, lies at 394 cm⁻¹."]}, "run_times": {"this_property": ["r²SCAN DFPT Γ-point phonons, permittivity and Born charges with their ground state (8 atoms, 5×5×5 k-mesh, further k-points of its own for the field's response): 23 s on 16 vCPUs (AMD EPYC)."]}}